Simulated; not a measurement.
{"formula": "VNiGa2", "space_group": "P4/mmm", "property": "Bader charges", "method": {"name": "r²SCAN, with Bader's analysis of the density", "program": "our DFT code", "known_error": "In our tests on over 100 crystals, our DFT code's and VASP's mean charges of an element differed by 0.01 e in the median, and by about 0.3 e at most, in perchlorates, where our DFT code's match a calculation with all the electrons."}, "notes": ["A Bader charge is not an oxidation state: in a salt it's usually smaller, and in an alloy it also counts how the atoms share the space.", "Our own script averages the atoms' charges, and gives any maximum of the density on a bond between two like atoms of a non-metal or metalloid to those atoms.", "Electrons between the atoms, as in an electride, count as an atom's unless the density has a maximum there."], "caution": "The crystal's structure or ground state is in some doubt; see the notes after the results.", "values": {"mean_charges_e": {"V": 0.63, "Ni": -0.31, "Ga": -0.16}, "mean_basin_volumes_Å3": {"V": 12.0, "Ni": 11.9, "Ga": 14.1}}, "structure": {"cell": {"a": 2.689, "c": 7.216}, "sites": [["V", "1a", 0, 0, 0], ["Ni", "1b", 0, 0, 0.5], ["Ga", "2h", 0.5, 0.5, 0.2737]], "relaxed_in": "r²SCAN", "starting_structure": "a calculated one from the Alexandria database"}, "ground_state": {"method": "r²SCAN", "program": "our DFT code", "energy_above_hull_meV_per_atom": 40, "magnetic_order": "antiferromagnetic"}, "notes_on_the_results": {"notes": ["The remaining notes are on the crystal's structure and ground state.", "Only some starts reach its moments, and DFT often gives such a metal moments that the real one lacks, so this one's may not be real."]}, "run_times": {"this_property": ["Our DFT code, r²SCAN single point with Bader charges (8 atoms, 810 k-points, spin-polarised): 39 s on 4 vCPUs (AMD EPYC)."]}}